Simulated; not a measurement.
{"formula": "BiFeIn2O6", "space_group": "R3", "property": "effective masses", "method": {"name": "r²SCAN+U without spin–orbit coupling or phonons, as the bare bands' conductivity masses, averaged over each edge's carriers at 300 K", "program": "The DFT code and BoltzTraP2 26.3.1"}, "notes": ["A carrier's mass is the harmonic mean over directions.", "The distance to the next band is the least at one k-point, among the states within 0.1 eV of the edge.", "The masses are averaged over magnetic domains.", "Spin–orbit coupling on its heavy atoms can change the masses markedly.", "The moments are held in their order, which a real crystal may have lost at 300 K. Another order, even of nearly the same energy, can halve or double a heavy mass.", "These masses can depend strongly on the U, and with the same U two codes differed by a quarter in one of our tests. Real carriers in such a crystal may hop as small polarons, which are left out.", "The remaining notes are on the crystal's structure and ground state.", "In our tests on oxides, the gap in r²SCAN with a U missed measured ones by 0.5 eV on average, and was about as often too wide as too narrow.", "r²SCAN+U can choose the wrong magnetic order, or give one to a crystal that really has none."], "caution": "Some of these results are doubtful; see the notes after them.", "values": {"electron_mass_mₑ": 14, "electron_masses_by_direction_mₑ": {"in the ab plane": 18, "along c": 10}, "electron_density_of_states_mass_mₑ": 13, "effective_density_of_conduction_states_at_300_K_per_cm3": 1.1e+21, "distance_to_the_next_conduction_band_of_its_spin_eV": 0.01, "hole_mass_mₑ": 2.8, "hole_masses_by_direction_mₑ": {"in the ab plane": 2.4, "along c": 4.2}, "hole_density_of_states_mass_mₑ": 3.3, "effective_density_of_valence_states_at_300_K_per_cm3": 1.5e+20, "distance_to_the_next_valence_band_of_its_spin_eV": 0.1}, "structure": {"cell": {"a": 5.531, "c": 14.667}, "sites": [["Bi", "3a", 0, 0, 0], ["Fe", "3a", 0, 0, 0.485], ["In", "3a", 0, 0, 0.2733], ["In", "3a", 0, 0, 0.7823], ["O", "9b", 0.0291, 0.2915, 0.3862], ["O", "9b", 0.0232, 0.6809, 0.5447]], "relaxed_in": "r²SCAN+U (U = 2.5 eV on Fe)", "starting_structure": "a calculated one from the Alexandria database"}, "ground_state": {"method": "r²SCAN+U", "program": "dft", "energy_above_hull_meV_per_atom": 94, "magnetic_order": "antiferromagnetic"}, "notes_on_the_results": {"notes": ["The magnetic cell is twice as large as the crystal's primitive cell. That folds the bands, so the next band can be the same one, brought from another wavevector."], "on_the_method": {"known_error": "We have no test on magnets or on bands as narrow as its electrons', whose masses depend strongly on the functional and the U, and whose real carriers often hop as small polarons."}}, "run_times": {"this_property": ["r²SCAN+U single point with band energies, 6 runs (20 atoms, 200 k-points, spin-polarised): from 54 s (bands at 1 k-point) to 5.0 min (bands at 320 k-points) on 16 vCPUs, summing to 15 min.", "BoltzTraP2, band interpolation and Boltzmann transport (20 atoms, 12 bands, 645 irreducible k-points): 15 s on 4 vCPUs (AMD EPYC).", "Together these used 3.9 vCPU-hours."]}}